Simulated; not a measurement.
{"formula": "Tm2Sn2O7", "space_group": "Fd-3m", "property": "phonon spectrum", "method": {"name": "harmonic phonons by finite displacements in r²SCAN", "program": "Our DFT code for the forces and phonopy 4.13 for the interpolation, with our own scripts for the force constants and sums", "known_error": "In our tests of r²SCAN on insulators without moments, the highest optical frequency at Γ, without any longitudinal shift, was typically 1.3% from the measured one (91 crystals) and the entropy at 298 K 1.2% (62), with nine in ten within about 6 and 4%, but one soft polar mode was 30% too low."}, "notes": ["The force constants are from frozen waves at 3 distinct wavevectors, on a superlattice that is at least 14 Å across.", "The LO–TO splitting is from Born charges and ε∞ found by perturbation theory in our DFT code with r²SCAN.", "The sums over the modes are given whether or not the crystal survives to each temperature, and leave out anharmonicity and thermal expansion.", "The sums also lack the part of the 4f electrons that are held in the core.", "An instability between the calculated wavevectors could be missed, as could a weak one to a uniform strain.", "The Debye temperature is that of a Debye spectrum with the same mean frequency, and can lie far from the usual one, which rests on the sound waves.", "The dispersion's lines are in the reciprocal axes of the conventional cell, and run from Γ up to the wave that doubles the primitive cell. A point with * is interpolated, which is least sure for the lowest branches, and can make a real mode imaginary. At ζ = 0 the longitudinal modes have their shift for that direction.", "Our tests of these vibrations against measurement had no crystal with a partly filled 4f shell in the core.", "The values leave out spin–orbit coupling.", "The remaining notes are on the crystal's structure and ground state.", "Tm is calculated as trivalent, with its 4f electrons held in the core, so their moment and levels are left out. Its PAW file is pslibrary's, regenerated with an added f projector that was set by agreement with VASP.", "Tm's empty 4f level may really lie below the conduction band, and narrow the gap.", "The gap in r²SCAN is usually too narrow, unless a real 4f level lies inside it.", "The ground state's values with spin–orbit coupling are our DFT code's without it, plus the changes that VASP finds in r²SCAN, since our DFT code can't add it with our PAW files that hold 4f electrons in the core."], "structure": {"origin_choice": 2, "cell": {"a": 10.298}, "sites": [["Tm", "16c", 0, 0, 0], ["Sn", "16d", 0.5, 0.5, 0.5], ["O", "8a", 0.125, 0.125, 0.125], ["O", "48f", 0.4096, 0.125, 0.125]], "relaxed_in": "r²SCAN", "starting_structure": "a calculated one from the Materials Project"}, "values": {"has_imaginary_modes": false, "highest_frequency_cm-1": 784, "optical_frequencies_at_gamma_cm-1": [58, 58, 58, 96, 96, 96, 97, 97, 127, 127, 127, 164, 164, 166, 166, 166, 205, 205, 205, 225, 238, 238, 238, 279, 292, 292, 292, 310, 310, 310, 318, 318, 318, 344, 344, 344, 357, 357, 413, 413, 413, 423, 423, 442, 442, 442, 461, 497, 539, 539, 539, 577, 577, 577, 639, 639, 639, 729, 729, 729, 764, 764, 764], "frequencies_at_zone_boundary_cm-1": {"L": [59, 64, 64, 76, 76, 92, 92, 113, 113, 118, 121, 121, 145, 151, 151, 151, 174, 174, 185, 190, 190, 190, 201, 201, 201, 254, 260, 284, 284, 297, 310, 311, 311, 312, 340, 340, 342, 342, 394, 400, 400, 403, 403, 403, 403, 422, 438, 438, 474, 478, 528, 542, 542, 549, 577, 589, 589, 651, 651, 694, 700, 700, 730, 773, 773, 778], "X": [63, 63, 78, 78, 86, 86, 89, 89, 122, 122, 127, 127, 158, 158, 159, 159, 165, 165, 171, 171, 185, 185, 198, 198, 236, 236, 256, 256, 288, 288, 310, 310, 313, 313, 345, 345, 352, 352, 371, 371, 392, 392, 396, 396, 435, 435, 443, 443, 469, 469, 534, 534, 551, 551, 569, 569, 634, 634, 666, 666, 714, 714, 739, 739, 784, 784]}, "dispersion_cm-1": {"(ζ, 0, 0)": {"ζ = 0": [0, 0, 0, 58, 58, 58, 96, 96, 97, 97, 111, 127, 127, 130, 164, 164, 166, 166, 166, 205, 205, 225, 238, 238, 238, 239, 279, 292, 292, 292, 310, 310, 310, 318, 318, 318, 344, 344, 357, 357, 413, 413, 413, 423, 423, 423, 442, 442, 461, 497, 517, 539, 539, 539, 577, 577, 577, 639, 639, 711, 729, 729, 729, 764, 764, 764], "ζ = 1/2*": [49, 49, 65, 65, 65, 89, 94, 103, 103, 106, 125, 125, 136, 144, 153, 153, 165, 170, 171, 193, 193, 209, 217, 217, 236, 250, 265, 266, 296, 297, 297, 302, 313, 313, 333, 333, 348, 348, 373, 373, 400, 404, 404, 415, 422, 432, 438, 438, 467, 481, 536, 537, 537, 546, 573, 573, 606, 636, 636, 713, 720, 720, 720, 756, 775, 775], "ζ = 1": [63, 63, 78, 78, 86, 86, 89, 89, 122, 122, 127, 127, 158, 158, 159, 159, 165, 165, 171, 171, 185, 185, 198, 198, 236, 236, 256, 256, 288, 288, 310, 310, 313, 313, 345, 345, 352, 352, 371, 371, 392, 392, 396, 396, 435, 435, 443, 443, 469, 469, 534, 534, 551, 551, 569, 569, 634, 634, 666, 666, 714, 714, 739, 739, 784, 784]}, "(ζ, ζ, 0)": {"ζ = 0": [0, 0, 0, 58, 58, 58, 96, 96, 97, 97, 111, 127, 127, 130, 164, 164, 166, 166, 166, 205, 205, 225, 238, 238, 238, 239, 279, 292, 292, 292, 310, 310, 310, 318, 318, 318, 344, 344, 357, 357, 413, 413, 413, 423, 423, 423, 442, 442, 461, 497, 517, 539, 539, 539, 577, 577, 577, 639, 639, 711, 729, 729, 729, 764, 764, 764], "ζ = 1/2*": [62, 64, 68, 69, 79, 88, 100, 112, 113, 116, 120, 125, 140, 146, 151, 156, 160, 174, 180, 181, 185, 199, 199, 219, 221, 254, 262, 266, 281, 291, 306, 311, 314, 316, 340, 340, 344, 348, 376, 395, 398, 399, 399, 408, 416, 426, 439, 440, 473, 477, 531, 541, 542, 547, 571, 588, 594, 653, 654, 676, 705, 723, 724, 764, 774, 782], "ζ = 1": [63, 63, 78, 78, 86, 86, 89, 89, 122, 122, 127, 127, 158, 158, 159, 159, 165, 165, 171, 171, 185, 185, 198, 198, 236, 236, 256, 256, 288, 288, 310, 310, 313, 313, 345, 345, 352, 352, 371, 371, 392, 392, 396, 396, 435, 435, 443, 443, 469, 469, 534, 534, 551, 551, 569, 569, 634, 634, 666, 666, 714, 714, 739, 739, 784, 784]}, "(ζ, ζ, ζ)": {"ζ = 0": [0, 0, 0, 58, 58, 58, 96, 96, 97, 97, 111, 127, 127, 130, 164, 164, 166, 166, 166, 205, 205, 225, 238, 238, 238, 239, 279, 292, 292, 292, 310, 310, 310, 318, 318, 318, 344, 344, 357, 357, 413, 413, 413, 423, 423, 423, 442, 442, 461, 497, 517, 539, 539, 539, 577, 577, 577, 639, 639, 711, 729, 729, 729, 764, 764, 764], "ζ = 1/4*": [46, 46, 58, 66, 66, 82, 96, 96, 103, 103, 124, 124, 130, 142, 157, 157, 158, 172, 172, 201, 201, 213, 221, 221, 231, 246, 268, 282, 282, 292, 309, 309, 312, 315, 329, 329, 340, 340, 384, 384, 403, 409, 409, 414, 414, 423, 440, 440, 467, 485, 527, 541, 541, 543, 577, 583, 583, 643, 643, 702, 715, 715, 729, 769, 769, 771], "ζ = 1/2": [59, 64, 64, 76, 76, 92, 92, 113, 113, 118, 121, 121, 145, 151, 151, 151, 174, 174, 185, 190, 190, 190, 201, 201, 201, 254, 260, 284, 284, 297, 310, 311, 311, 312, 340, 340, 342, 342, 394, 400, 400, 403, 403, 403, 403, 422, 438, 438, 474, 478, 528, 542, 542, 549, 577, 589, 589, 651, 651, 694, 700, 700, 730, 773, 773, 778]}}, "density_of_states": {"bin_width_cm-1": 40, "percent_of_modes": [0, 7, 8, 9, 10, 4, 4, 9, 6, 6, 8, 4, 0, 6, 4, 2, 3, 4, 3, 4]}, "mean_frequency_cm-1": 345, "mean_frequency_by_element_cm-1": {"Tm": 115, "Sn": 226, "O": 445}, "debye_temperature_of_the_mean_frequency_K": 663, "widest_gap_cm-1": 20, "branch_groups": [{"branches": 48, "range_cm-1": [0, 445], "kinetic_energy_percent": {"O": 51, "Tm": 25, "Sn": 24}}, {"branches": 2, "range_cm-1": [461, 497], "kinetic_energy_percent": {"O": 99}}, {"branches": 4, "range_cm-1": [517, 551], "kinetic_energy_percent": {"O": 93}}, {"branches": 12, "range_cm-1": [569, 784], "kinetic_energy_percent": {"O": 97}}], "zero_point_energy_meV_per_atom": 64.2, "vibrational_free_energy_meV_per_atom": {"50 K": 64, "100 K": 62, "200 K": 52, "298 K": 34, "600 K": -57, "1000 K": -234}, "vibrational_entropy_J_per_K_mol_atoms": {"50 K": 1.7, "100 K": 5.7, "200 K": 14.0, "298 K": 21.0, "600 K": 36.1, "1000 K": 48.2}, "isochoric_heat_capacity_J_per_K_mol_atoms": {"50 K": 3.5, "100 K": 8.5, "200 K": 15.5, "298 K": 19.3, "600 K": 23.2, "1000 K": 24.3}, "isochoric_specific_heat_at_298_K_J_per_g_K": 0.309, "mean_on_site_force_constant_N_per_m": {"Tm": 175, "Sn": 473, "O": 218}, "rms_displacement_along_one_axis_at_298_K_Å": {"Tm": 0.075, "Sn": 0.052, "O": 0.076}, "rms_displacement_along_one_axis_at_0_K_Å": {"Tm": 0.033, "Sn": 0.028, "O": 0.054}}, "ground_state": {"method": "r²SCAN", "program": "our DFT code", "energy_above_hull_meV_per_atom": 0, "magnetic_order_without_4f_moments": "none"}, "notes_on_the_results": {"notes": ["The optical frequencies at Γ are without the shift of the longitudinal modes, which takes none above the highest.", "The zone's boundary is listed only where a wave doubles the cell. The softest mode there has 100% of its kinetic energy on Tm, and moves the atoms mostly across the wavevector. Tm moves furthest."]}, "run_times": {"this_property": ["Our DFT code, r²SCAN single point (22 atoms, 4×4×4 k-mesh): 13 s on 4 vCPUs (AMD EPYC).", "Our DFT code, r²SCAN single point, 19 runs: from 13 s (22 atoms, 4×4×4 k-mesh) to 28 s (44 atoms, 32 k-points) on 16 vCPUs (AMD EPYC), summing to 6.6 min.", "Our DFT code, r²SCAN DFPT permittivity and Born charges with their ground state (22 atoms, 4×4×4 k-mesh, 4×4×4 k-mesh for the field's response in a reduced basis): 97 s on 16 vCPUs (AMD EPYC).", "phonopy, phonon spectrum and thermal properties from given force constants (22 atoms): 4 s on 4 vCPUs (AMD EPYC).", "phonopy, phonon density of states from given force constants (22 atoms): 2 s on 4 vCPUs (AMD EPYC).", "phonopy, phonon dispersion from given force constants (22 atoms): 2 s on 4 vCPUs (AMD EPYC).", "Together these used 2.2 vCPU-hours."]}}